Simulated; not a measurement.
{"material": "ScCoB4", "space_group": "Pbam (55)", "method": "Plane-wave PAW DFT in our DFT code, on a perfect, fully ordered crystal, which may really be disordered, or stable only at another pressure or temperature. The main method, r²SCAN, relaxed it at 0 K within its space group, and searched its primitive cell for a lower electronic or magnetic state. Its Fermi surface is in r²SCAN, PBEsol, LAK (the meta-GGA of Lebeda, Aschebrock and Kümmel) and HSE06, all from that structure and any moments, with no further search. Spin–orbit coupling is left out unless it's named. The interpolated bands were cut into sheets at a row of energies, for a thermal mean at 295 K, and Chambers's formula was summed over the electrons' semiclassical orbits on them, without magnetic breakdown. Except in any section on phonons, the scattering isn't calculated. Every state is assumed to have either the same mean free path λ or the same relaxation time, whose size then cancels from the weak-field Hall coefficient. In PBEsol the sheets are the program's coarser ones, since the run with the usual ones failed. The Hall tensors for assumed scattering in PBEsol, at 295 K, and any bands' parts of them, come instead from further runs, in which our own code summed the weak-field limit of Chambers's formula over the sheets' triangles, with no orbits. Those sheets were cut at the usual accuracy, though in PBEsol without the program's optional refinement.", "definitions": "The Hall tensor R is that of E = (R B) × J, and is negative for electrons. Its mean is a third of its trace. The Hall density is 1/|eR|, from that mean, and counts the carriers only for a single round pocket. ρλ is the resistivity times an equal path, and its mean is that of the mean conductivity. The Hall mobility is the size of the mean R over the mean resistivity, so in an anisotropic metal it mixes directions. It's left out where the anisotropy is extreme, or puts it above the mobility for every choice of axes. The ballistic conductance is per area of the named plane. x lies along a, y in the plane of a and b, and z at right angles to both.", "tests": "Our tests, as shares of a Hall tensor's largest component (or of 0.5e-10 m³/C, if that is more), for assumed scattering: in the main method, finer meshes and sheets moved about 4,000 metals' tensors at 0 K by a median 0.3%, about one in 100 by over 10%, and the worst by 56%. Our own sum over the triangles stands in for the orbits where the usual sheets failed, where ρλ differs over tenfold between directions, or where the tensors at 0 and 295 K lie very far apart. In PBEsol, VASP with BoltzTraP2 repeated 131 cells of up to 8 atoms within a median 2.5% for equal paths and 5% for equal times, though a tenth were over about 20% off, and the worst 73%. The finer settings moved the mean transverse magnetoresistance at 100 T nm by a median 0.3% of itself and up to 20%, where it's over 0.001%. HSE06's k-mesh is twice as coarse as the others', and neither it nor the phonons' meshes were tested.", "lab_check": "Our Hall coefficients missed their lab check, which was fixed beforehand for equal paths. In 15 nonmagnetic compounds at room temperature, two of them silicides and none an aluminide, the main method's differed from the measured ones by a median 59%, with one sign wrong, and 5 of 14 elements' signs were wrong too. For equal times the compounds' differed by 57%, with no sign wrong. With the phonons' own scattering they differed by 39%, with no sign wrong, in the 14 that gave a value. Most of the measurements are of films or were read off figures, and three doubtful ones were left out. Other studies of three of our worst misses, which we looked for only afterwards, differ from those used by up to tenfold and lie nearer to ours, so these figures may overstate our errors up to twofold.", "series": ["Crystals in Pbam with 4+4+4+4 B, 4 Sc and 4 X in the primitive cell: Hall coefficients"], "doubts": ["Some of these results are doubtful; see the notes after them."], "with_the_phonons'_scattering": "Its phonons weren't calculated, so its stability is unchecked too.", "Hall_coefficient_at_295_K_for_assumed_scattering_1e-10_m3_C": {"r²SCAN": {"equal_mean_free_paths": {"field along a": -0.785, "field along b": 3.09, "field along c": -4.39, "mean": -0.697}, "equal_relaxation_times": {"field along a": 2.42, "field along b": 6.33, "field along c": -3.48, "mean": 1.76}}, "PBEsol": {"equal_mean_free_paths": {"field along a": -0.924, "field along b": 3.09, "field along c": -4.02, "mean": -0.617}, "equal_relaxation_times": {"field along a": 1.88, "field along b": 5.57, "field along c": -3.61, "mean": 1.28}}, "LAK": {"equal_mean_free_paths": {"field along a": -1.44, "field along b": 2.8, "field along c": -4.99, "mean": -1.21}, "equal_relaxation_times": {"field along a": 2.27, "field along b": 6.25, "field along c": -4.17, "mean": 1.45}}, "HSE06": {"equal_mean_free_paths": {"field along a": -1.39, "field along b": 0.706, "field along c": -3.05, "mean": -1.25}, "equal_relaxation_times": {"field along a": 1.99, "field along b": 4.66, "field along c": -2.77, "mean": 1.29}}}, "its_mean_for_equal_paths": {"sign": "All 4 methods with a value have it negative, though they share that assumption.", "range_across_methods_1e-10_m3_C": 0.633, "as_percent_of_their_mean_size": 67.0, "equal_times_give_the_opposite_sign_in": ["r²SCAN", "PBEsol", "LAK", "HSE06"]}, "by_band_in_r²SCAN_for_equal_paths": {"about": "The bands near the Fermi level, upwards in energy, but for those with next to no part. Two that a screw axis sticks together on a face of the zone count as one.", "bands": [{"percent_of_the_conductivity": 0.2, "part_of_the_mean_Hall_coefficient_1e-10_m3_C": 0.086}, {"percent_of_the_conductivity": 43.0, "part_of_the_mean_Hall_coefficient_1e-10_m3_C": 3.91}, {"percent_of_the_conductivity": 56.8, "part_of_the_mean_Hall_coefficient_1e-10_m3_C": -4.69}]}, "magnetoresistance": {"about": "The rise of the resistivity in a field, in % and to no finer than 0.001, for equal paths. It depends only on the field times the path. A mean is over fields and currents along x, y and z. These values have no lab check.", "transverse_mean": {"r²SCAN": {"100 T nm": 1.3, "1000 T nm": 42.0}, "PBEsol": {"100 T nm": 1.5, "1000 T nm": 43.0}, "LAK": {"100 T nm": 1.2, "1000 T nm": 40.0}, "HSE06": {"100 T nm": 1.2, "1000 T nm": 41.0}}, "longitudinal_mean": {"r²SCAN": {"100 T nm": 0.53, "1000 T nm": 15.0}, "PBEsol": {"100 T nm": 0.62, "1000 T nm": 15.0}, "LAK": {"100 T nm": 0.54, "1000 T nm": 16.0}, "HSE06": {"100 T nm": 0.64, "1000 T nm": 18.0}}, "in_r²SCAN_at_100_T_nm": {"field along x": {"current along x": 0.4, "current along y": 1.5, "current along z": 1.1}, "field along y": {"current along x": 0.51, "current along y": 0.56, "current along z": 1.0}, "field along z": {"current along x": 0.8, "current along y": 2.8, "current along z": 0.64}}}, "Fermi_surface": {"r²SCAN": {"rho_lambda_1e-16_ohm_m2": {"along a": 18.4, "along b": 18.4, "along c": 21.3, "mean": 19.3}, "mean_speed_1e5_m_s": 3.11, "ballistic_conductance_1e15_S_m2": {"(001)": 0.37, "(100)": 0.397, "(010)": 0.391, "(110)": 0.403, "(101)": 0.375, "(011)": 0.369, "(111)": 0.376}}, "PBEsol": {"rho_lambda_1e-16_ohm_m2": {"along a": 18.1, "along b": 17.8, "along c": 18.9, "mean": 18.2}, "mean_speed_1e5_m_s": 2.97, "ballistic_conductance_1e15_S_m2": {"(001)": 0.408, "(100)": 0.407, "(010)": 0.409, "(110)": 0.417, "(101)": 0.409, "(011)": 0.405, "(111)": 0.408}}, "LAK": {"rho_lambda_1e-16_ohm_m2": {"along a": 17.7, "along b": 18.3, "along c": 21.6, "mean": 19.1}, "mean_speed_1e5_m_s": 3.22, "ballistic_conductance_1e15_S_m2": {"(001)": 0.365, "(100)": 0.41, "(010)": 0.394, "(110)": 0.412, "(101)": 0.376, "(011)": 0.366, "(111)": 0.378}}, "HSE06": {"rho_lambda_1e-16_ohm_m2": {"along a": 15.8, "along b": 18.1, "along c": 19.2, "mean": 17.6}, "mean_speed_1e5_m_s": 4.05, "ballistic_conductance_1e15_S_m2": {"(001)": 0.397, "(100)": 0.456, "(010)": 0.408, "(110)": 0.447, "(101)": 0.42, "(011)": 0.405, "(111)": 0.42}}}, "at_0_K": {"Hall_coefficient_1e-10_m3_C": {"r²SCAN": {"equal_mean_free_paths": {"field along a": -0.518, "field along b": 3.18, "field along c": -4.47, "mean": -0.601}, "equal_relaxation_times": {"field along a": 2.8, "field along b": 6.38, "field along c": -3.55, "mean": 1.88}}}, "largest_change_of_a_component_with_finer_meshes_and_sheets_in_r²SCAN": {"equal_mean_free_paths": {"1e-10_m3_C": 0.004, "percent_of_the_largest_component": 0.1}, "equal_relaxation_times": {"1e-10_m3_C": 0.002, "percent_of_the_largest_component": 0.0}}}, "copper_calculated_likewise": {"Hall_coefficient_at_295_K_1e-10_m3_C": {"with_the_phonons'_scattering": {"r²SCAN": -0.399, "PBEsol": -0.389, "RPBE": -0.477}, "equal_mean_free_paths": {"r²SCAN": -0.357, "PBEsol": -0.358, "LAK": -0.35, "HSE06": -0.375}, "equal_relaxation_times": {"r²SCAN": -0.452, "PBEsol": -0.453, "LAK": -0.444, "HSE06": -0.472}}, "transverse_magnetoresistance_at_100_T_nm_percent": {"r²SCAN": 0.027, "PBEsol": 0.027, "LAK": 0.027, "HSE06": 0.028}}, "structure_in_r²SCAN": {"conventional_cell": {"lengths_A": [5.7569, 11.1426, 3.2025], "angles_deg": [90.0, 90.0, 90.0]}, "primitive_vectors_A": [[5.7569, 0.0, 0.0], [0.0, 11.1426, 0.0], [0.0, 0.0, 3.2025]], "fractional_sites": [["Sc", 0.1299, 0.1497, 0.0], ["Sc", 0.8701, 0.8503, 0.0], ["Sc", 0.3701, 0.6497, 0.0], ["Sc", 0.6299, 0.3503, 0.0], ["Co", 0.1362, 0.41, 0.0], ["Co", 0.8638, 0.59, 0.0], ["Co", 0.3638, 0.91, 0.0], ["Co", 0.6362, 0.09, 0.0], ["B", 0.0217, 0.6935, 0.5], ["B", 0.9783, 0.3065, 0.5], ["B", 0.4783, 0.1935, 0.5], ["B", 0.5217, 0.8065, 0.5], ["B", 0.1134, 0.5477, 0.5], ["B", 0.8866, 0.4523, 0.5], ["B", 0.3866, 0.0477, 0.5], ["B", 0.6134, 0.9523, 0.5], ["B", 0.1353, 0.9684, 0.5], ["B", 0.8647, 0.0316, 0.5], ["B", 0.3647, 0.4684, 0.5], ["B", 0.6353, 0.5316, 0.5], ["B", 0.2114, 0.814, 0.5], ["B", 0.7886, 0.186, 0.5], ["B", 0.2886, 0.314, 0.5], ["B", 0.7114, 0.686, 0.5]]}, "notes_on_the_results": {"doubts": ["In HSE06 the program warned of a possible lower state, with a gap or unpaired spins, though true metals can get that warning too. None was searched for.", "The mean Hall coefficient's sign depends on the scattering: r²SCAN's for equal paths is the opposite of that for equal times, and so may be wrong.", "In r²SCAN its bands' parts of the mean Hall coefficient for equal paths nearly cancel, so unequal scattering could change even its sign."]}, "run_times": ["r²SCAN relaxation of the crystal, with a search for lower electronic states, in our DFT code (24 atoms): 409 s on 32 vCPUs (Intel Xeon).", "r²SCAN Fermi sheets at 295 K, with their orbits in a magnetic field, in our DFT code (24 atoms): 286 s on 16 vCPUs (AMD EPYC).", "r²SCAN Fermi sheets at 0 K, with their orbits in a magnetic field, in our DFT code, 2 runs (24 atoms): 81 to 144 s each on 16 vCPUs (Intel Xeon).", "PBEsol Fermi sheets at 295 K, with their orbits in a magnetic field, in our DFT code, in which at least one calculation stopped for want of memory: 314 s on 16 vCPUs (AMD EPYC 9755).", "PBEsol Fermi sheets at 295 K, with their orbits in a magnetic field, in our DFT code (24 atoms): 55 s on 16 vCPUs (AMD EPYC).", "LAK Fermi sheets at 295 K, with their orbits in a magnetic field, in our DFT code (24 atoms): 178 s on 16 vCPUs (AMD EPYC).", "HSE06 Fermi sheets at 295 K, with their orbits in a magnetic field, in our DFT code (24 atoms): 1,525 s on 16 vCPUs (Intel Xeon).", "PBEsol Fermi sheets at 295 K, for the sum over their triangles, in our DFT code (24 atoms): 100 s on 16 vCPUs (Intel Xeon)."]}